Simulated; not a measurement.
{"formula": "Sr2GeO4", "space_group": "Fddd", "property": "point defect", "of": {"defect": "La on Sr's site"}, "method": {"name": "HSE06 supercell at one k-point, with the atoms held where r²SCAN left them after a search in PBEsol, and corrected for its size", "program": "VASP 6.6.1, with our DFT code for the band gap and the permittivities, and pydefect 0.10.1 for the correction"}, "notes": ["Charges from +1 to −1 were calculated, in a supercell of 56 atoms whose images lie 10.5 Å apart. There, at one mean-value k-point, away from Γ, VASP relaxed eleven defect structures with PBEsol, and then, with r²SCAN, the best at each charge that the defect held. A relaxation stops, often at its first step in the second functional, once it is predicted to gain under 4 meV more in the first or 8 meV in the second, and that gain is counted. One that runs out of steps may have up to 50 meV left. The size correction (after Kumagai and Oba) uses a static permittivity of 7.5 to 9.4 by axis.", "This La has its usual valence at a charge of +1, so at −1 the last electrons may be trapped on the host's atoms beside it. Only the nearest neighbours are listed, so longer bonds may be left out.", "The remaining notes are on the crystal's structure and ground state.", "The gap in r²SCAN is typically 20 to 30% too narrow, by our tests."], "caution": "Some of these results are doubtful; see the notes after them.", "structure": {"origin_choice": 2, "cell": {"a": 6.574, "b": 10.463, "c": 13.05}, "sites": [["Sr", "16f", 0.125, 0.439, 0.125], ["Ge", "8a", 0.125, 0.125, 0.125], ["O", "32h", 0.0327, 0.2689, 0.4441]], "relaxed_in": "r²SCAN", "starting_structure": "a calculated one from the Alexandria database"}, "values": {"host_band_gap_eV": 5.23, "stable_charges": null, "transition_levels": [{"charges": "+1/-1", "above_valence_band_eV": null, "below_conduction_band_eV": null}]}, "ground_state": {"method": "r²SCAN", "program": "our DFT code", "energy_above_hull_meV_per_atom": 22, "magnetic_order": "none"}, "notes_on_the_results": {"notes": ["VASP then ran HSE06 on three of the defect's structures and on the perfect cell, with the atoms held. Those are the states that were stable in r²SCAN or might become so, with any other spin that lay lowest in PBEsol but that neither of the two could hold, and the hybrid hasn't tested any other charge. The valence-band top is the perfect cell's highest level, moved by r²SCAN's step from its k-point to the true top, and the gap of 5.2 eV is HSE06's by our DFT code.", "As the Fermi level rises through the gap, the defect's charge seems to go from +1 to −1. (+1/−1) isn't settled: at a charge of 0, the study in r²SCAN, with self-interaction taken out, traps its electron, and the hybrid binds it less than that study does, and by under 0.6 eV if at all, on a structure from that study. Whatever that state's energy, the charges +1 and −1 cross 4.81 eV above the valence-band top and 0.42 eV below the conduction-band bottom, so the donor level is at least that deep. The charge of −1 may not be stable at all, since the state at a charge of 0 may lie lower.", "Counting from the valence-band top, the study from r²SCAN's energies, in the same gap, has (+1/0) at 4.46 eV; (0/−1) unsettled at 4.92 eV. That study's energy at a charge of 0 isn't plain r²SCAN's, whose self-interaction tends to spread a carrier. The trapped electron's energy is taken from its orbital, as calculated in the same structure without that carrier. Not all of that study's levels are settled.", "At a charge of +1, it has 6 O at 2.39 to 2.48 Å, where Sr had 6 O at 2.48 to 2.57 Å. At a charge of −1, it has 6 O at 2.11 to 2.67 Å, where Sr had 6 O at 2.48 to 2.57 Å, and one O atom has moved 1.5 Å off its site.", "With self-interaction taken out, the study in r²SCAN traps an electron 0.77 eV from the conduction-band bottom, at a charge of 0. Methods can differ by half an eV or more on such a carrier, even on one structure.", "Where La has a partly filled d or f shell, its levels are less sure, since its structures and spins come from semilocal functionals, and a hybrid too can misplace such a shell. At a charge of −1 the extra electrons spread widely from each of the search's usual starting structures that settled in PBEsol, whose conduction band lies too low. So four distorted starting structures were relaxed again at a k-point where that band lies 0.81 eV higher. The lowest structure that kept those electrons localised was relaxed in r²SCAN at the usual k-point, and kept them there too.", "These further numbers aren't settled. A state at a charge of 0 isn't counted, since a carrier is bound less than in r²SCAN with its self-interaction taken out. If it is counted, then by HSE06's own states, at +1, 0 and −1, (+1/0) lies 0.00 eV inside the conduction band.", "HSE06 often makes so wide a gap too narrow, by a few tenths of an eV or, in the widest, by over 2 eV, so levels may lie further from one edge or both than is given, and one just inside the true gap may be missed.", "The remaining notes are on the crystal's structure and ground state.", "The crystal lies 22 meV per atom above another structure of this formula, one from the Materials Project in space group Pna2_1."], "on_the_method": {"known_error": "Twenty donors' levels were 0.13 eV from measured ones on average, but the eight deeper than 0.1 eV were 0.3 off and the worst 1.2."}}, "run_times": {"this_property": ["Our DFT code, r²SCAN single point (14 atoms, 45 k-points): 10 s on 4 vCPUs (AMD EPYC).", "Our DFT code, HSE06 single point with band energies (14 atoms, 3×3×3 k-mesh, bands at 2 k-points): 27 s on 16 vCPUs (AMD EPYC).", "Our DFT code, r²SCAN single point with band energies (14 atoms, 5×5×5 k-mesh, bands at 4 k-points): 11 s on 4 vCPUs (AMD EPYC).", "Our DFT code, r²SCAN DFPT Γ-point phonons, permittivity and Born charges with their ground state (14 atoms, 45 k-points, further k-points of its own for the field's response): 28 s on 16 vCPUs (AMD EPYC).", "pydefect, finite-size charge corrections, 20 runs: 2 to 3 s each on 4 vCPUs, summing to 50 s.", "Its runs, timed or not, include those on the perfect crystal, and the semilocal search for the defect's structures."]}}